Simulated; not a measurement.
{"formula": "Ba2NiRuO6", "space_group": "Fm-3m", "property": "orbital make-up of the electronic states", "method": {"name": "r²SCAN+U (U = 2.4 eV on Ni), with Löwdin's projections of the states", "program": "our DFT code", "known_error": "In our tests on eleven compounds of Cr to Ni, VASP's U, which acts on other orbitals than our DFT code's, gave the d states 1 to 9 points more of the valence edge, in one made the lowest empty state another band's, and moved the d states' centre up by up to 0.4 eV and the anion's p down by up to 0.6 in the five where those were compared, while another choice of orbitals often changes a share by 10 to 60% of itself."}, "notes": ["Our DFT code projects the states on free atoms' orbitals, made orthogonal by Löwdin's method, and our own script averages over energy, so counts and shares are approximate.", "A shell's centre is the mean energy of the middle 80% of its filled states, over all its element's atoms, and its marks are the means around their 10% and 90% points. Its count includes its share of the bonds, so a formally empty shell has one too.", "What a shell has below the lowest energy that is counted, as in the 2s bands of N, O and F, is left out, so its count can be short.", "Energies are from the Fermi level, and states are counted down to −12 eV, or −17 for Ba 5p. A shell may have gaps between its marks, so its centre is a mean and needn't be a level. Weight in a distant band can pull a mark far out, and the centre too.", "The U lowers the filled states of the shell that it acts on and raises the empty ones, so these figures depend on its size.", "Densities of states are of both spins, and are converged to about 5%, except beside narrow peaks and in dips. Those at the Fermi level are averaged over about 0.1 eV, so beside a steep edge they take in its tail.", "The rest of the states lies in shells that aren't named, such as most elements' outer s, or in no orbital, as between the atoms. Most metals' empty p shells aren't projected on, so their neighbours' counts and shares take in part of that weight.", "The empty d shell of Ba is projected on for the shares, and not for the counts.", "The d shell of Ba is wide enough to take in part of the neighbours' states, so its weight at the Fermi level can be too high.", "These states are calculated without spin–orbit coupling, which would split Ba 5p.", "The remaining notes are on the crystal's structure and ground state.", "r²SCAN+U can choose the wrong magnetic order, or give one to a crystal that really has none."], "caution": "The crystal's structure or ground state is in some doubt; see the notes after the results.", "structure": {"cell": {"a": 8.025}, "sites": [["Ba", "8c", 0.25, 0.25, 0.25], ["Ni", "4a", 0, 0, 0], ["Ru", "4b", 0.5, 0.5, 0.5], ["O", "24e", 0.2597, 0, 0]], "relaxed_in": "r²SCAN+U (U = 2.4 eV on Ni)", "starting_structure": "a calculated one from the Alexandria database"}, "values": {"filled_shells": {"Ba 5p": {"electrons_per_atom": 5.9, "centre_eV": -10.79, "lower_mark_eV": -11.2, "upper_mark_eV": -9.1}, "Ni 3d": {"electrons_per_atom": 8.1, "centre_eV": -3.61, "lower_mark_eV": -5.9, "upper_mark_eV": -1.4}, "Ru 4d": {"electrons_per_atom": 5.5, "centre_eV": -4.78, "lower_mark_eV": -6.5, "upper_mark_eV": -0.8}, "O 2p": {"electrons_per_atom": 5.1, "centre_eV": -2.74, "lower_mark_eV": -5.8, "upper_mark_eV": -0.9}}, "states_at_the_fermi_level_per_eV_per_atom": 0.68, "mean_states_per_eV_per_atom_in_ranges_from_the_fermi_level": {"−1.5 to 0 eV": 0.69, "−0.3 to 0 eV": 0.46, "0 to 0.3 eV": 0.33, "0 to 1.5 eV": 0.27}, "shares_at_the_fermi_level_percent": {"O 2p": 57, "Ru 4d": 36, "Ba 5d": 3, "Ni 3d": 1, "the rest": 3}, "states_at_the_fermi_level_per_eV_per_atom_of_its_element": {"Ba 5d": 0.1, "Ni 3d": 0.073, "Ru 4d": 2.44, "O 2p": 0.65}}, "ground_state": {"method": "r²SCAN+U", "program": "our DFT code", "energy_above_hull_meV_per_atom": 21, "magnetic_order": "ferromagnetic"}, "notes_on_the_results": {"notes": ["Within 1.5 eV of the Fermi level the density of states, per eV and atom and averaged over about 0.1 eV, is highest (1.58) at the lower end of that range. Unaveraged, it is under 0.002, as in a gap or a very light band, from about +0.17 to +0.67 eV.", "The remaining notes are on the crystal's structure and ground state.", "Learned potentials relaxed some other structures of this formula and put them higher, and DFT didn't calculate them, so one may still be lower.", "The Ru ions lie on a symmetry axis and, by a rough count from the net moment, may have their d level partly filled. Uniform strains that split it led to no clearly lower state, but no run started from a Jahn–Teller distortion that alternates from ion to ion. So r²SCAN+U could have missed a gap that needs such a distortion, or an order of the orbitals or charges.", "The electrons with a U may settle in several states, and this is the lowest that a search found in this cell.", "The crystal comes out as a metal with its U, which suits insulators: a U favours moments, and an order of charges or orbitals that would open a gap can be missed.", "The ground state leaves out spin–orbit coupling, which is strong on Ru, and can change or remove the moments, and with them the order and any gap."]}, "run_times": {"this_property": ["Our DFT code, r²SCAN+U single point with density of states, 2 runs (10 atoms, 8×8×8 k-mesh, 14×14×14 k-mesh for the density of states, spin-polarised): 28 s each on 16 vCPUs (Intel Xeon).", "Of these, the runs added for the analysis of the shells (methods run: r²SCAN+U) used 7.5 vCPU-minutes.", "Of these, the runs added for the analysis of the Fermi level (methods run: r²SCAN+U) used 7.5 vCPU-minutes.", "A calculation may also rest on runs that weren't added for it."]}}